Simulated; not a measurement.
{"formula": "LaNi5B2", "space_group": "Immm", "property": "orbital make-up of the electronic states", "method": {"name": "r²SCAN, with Löwdin's projections of the states", "program": "our DFT code", "known_error": "In our tests on 61 crystals, our DFT code and VASP agreed within 0.05 eV on a centre and 1 point on a share nine times in ten, but another choice of orbitals often changes a share by 10 to 60% of itself, and typically moves a centre by 0.1 eV, or by 0.3 for an early metal's d and 0.7 for a metal's p."}, "notes": ["Our DFT code projects the states on free atoms' orbitals, made orthogonal by Löwdin's method, and our own script averages over energy, so counts and shares are approximate.", "A shell's centre is the mean energy of the middle 80% of its filled states, over all its element's atoms, and its marks are the means around their 10% and 90% points. Its count includes its share of the bonds, so a formally empty shell has one too.", "Energies are from the Fermi level, and states are counted down to −12 eV, or −17 for La 5d and B 2p. A shell may have gaps between its marks, so its centre is a mean and needn't be a level. Weight in a distant band can pull a mark far out, and the centre too.", "Densities of states are of both spins, and are converged to about 5%, except beside narrow peaks and in dips. Those at the Fermi level are averaged over about 0.1 eV, so beside a steep edge they take in its tail.", "The rest of the states lies in shells that aren't named, such as most elements' outer s, or in no orbital, as between the atoms. Most metals' empty p shells aren't projected on, so their neighbours' counts and shares take in part of that weight.", "The d shell of La is wide enough to take in part of the neighbours' states, so its weight in the filled states and at the Fermi level can be too high.", "The f shell of La is empty in the free atom, so its count is mixed in from other states, and its weight in the filled states and at the Fermi level depends much on the projection."], "values": {"filled_shells": {"La 5d": {"electrons_per_atom": 2.4, "centre_eV": -3.2, "lower_mark_eV": -7.6, "upper_mark_eV": -0.7}, "La 4f": {"electrons_per_atom": 0.2, "centre_eV": -2.2, "lower_mark_eV": -4.9, "upper_mark_eV": -0.6}, "Ni 3d": {"electrons_per_atom": 8.8, "centre_eV": -2.23, "lower_mark_eV": -4.2, "upper_mark_eV": -0.9}, "B 2p": {"electrons_per_atom": 2.7, "centre_eV": -4.14, "lower_mark_eV": -6.2, "upper_mark_eV": -1.3}}, "states_at_the_fermi_level_per_eV_per_atom": 0.42, "mean_states_per_eV_per_atom_in_ranges_from_the_fermi_level": {"−1.5 to 0 eV": 1.25, "−0.3 to 0 eV": 0.53, "0 to 0.3 eV": 0.43, "0 to 1.5 eV": 0.55}, "shares_at_the_fermi_level_percent": {"Ni 3d": 52, "B 2p": 19, "La 5d": 16, "La 4f": 2, "the rest": 11}, "states_at_the_fermi_level_per_eV_per_atom_of_its_element": {"La 5d": 0.55, "La 4f": 0.056, "Ni 3d": 0.35, "B 2p": 0.32}}, "structure": {"cell": {"a": 3.459, "b": 6.159, "c": 8.761}, "sites": [["La", "2a", 0, 0, 0], ["Ni", "2d", 0.5, 0, 0.5], ["Ni", "8l", 0, 0.1886, 0.3356], ["B", "4j", 0.5, 0, 0.273]], "relaxed_in": "r²SCAN", "starting_structure": "a calculated one from the Alexandria database"}, "ground_state": {"method": "r²SCAN", "program": "our DFT code", "energy_above_hull_meV_per_atom": 68, "magnetic_order": "none"}, "notes_on_the_results": {"notes": ["Within 1.5 eV of the Fermi level the density of states, per eV and atom and averaged over about 0.1 eV, is highest (2.52) at −1.20 eV. It stays above half of that from −2.23 to −0.88 eV, which reaches beyond those 1.5 eV. Within 1.5 eV of the Fermi level it is lowest (0.42) at +0.35 eV."]}, "run_times": {"this_property": ["Our DFT code, r²SCAN single point with density of states (8 atoms, 12×12×12 k-mesh, 22×22×22 k-mesh for the density of states): 54 s on 16 vCPUs (AMD EPYC)."]}}